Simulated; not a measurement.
{"formula": "C6H18Cl4N2Pd", "space_group": "P-1", "property": "band gap", "method": {"name": "HSE06, without phonons or spin–orbit coupling, but for the values that name the coupling", "program": "dft", "known_error": ""}, "notes": ["If this gap lies between the filled and the empty d levels of Pd, excitations within that shell can absorb light far below it.", "HSE06's band edges were sought on its k-mesh, at points where the ground state's bands lie at or near their edges, and where its own levels pointed to a narrower gap. So a place that symmetry doesn't fix is usually taken from those bands, and is only rough.", "Coordinates of k are in the reciprocal axes of the conventional cell."], "values": {"band_gap_eV": 2.84, "gap_type": "indirect, but nearly direct", "valence_top_at": "near k = (0.2, −0.2, 0.3)", "conduction_bottom_at": "zone-boundary point k = (0.5, 0, 0)", "least_direct_gap_eV": 2.87, "least_direct_gap_at": "near k = (−0.27, 0.2, 0.2)", "band_gap_with_spin_orbit_eV": 2.81}, "structure": {"cell": {"a": 7.028, "b": 8.045, "c": 11.647, "alpha": 69.62, "beta": 86.24, "gamma": 89.11}, "sites": [["N", "2i", 0.0161, 0.5512, 0.8102], ["N", "2i", 0.4818, 0.8682, 0.1676], ["H", "2i", 0.0619, 0.415, 0.1229], ["H", "2i", 0.0424, 0.5627, 0.1943], ["H", "2i", 0.1026, 0.8072, 0.7038], ["H", "2i", 0.1191, 0.557, 0.3784], ["H", "2i", 0.1301, 0.2513, 0.3196], ["H", "2i", 0.1527, 0.5211, 0.8371], ["H", "2i", 0.1381, 0.7691, 0.5081], ["H", "2i", 0.1587, 0.3658, 0.505], ["H", "2i", 0.2252, 0.5721, 0.6115], ["H", "2i", 0.3074, 0.0694, 0.5321], ["H", "2i", 0.3287, 0.2143, 0.694], ["H", "2i", 0.313, 0.9847, 0.3454], ["H", "2i", 0.3392, 0.8953, 0.156], ["H", "2i", 0.4378, 0.0207, 0.8829], ["H", "2i", 0.4844, 0.2332, 0.8645], ["H", "2i", 0.4372, 0.6962, 0.3488], ["H", "2i", 0.4694, 0.9094, 0.7183], ["H", "2i", 0.4908, 0.7987, 0.5352], ["Pd", "1a", 0, 0, 0], ["Pd", "1e", 0.5, 0.5, 0], ["C", "2i", 0.017, 0.7035, 0.6913], ["C", "2i", 0.0472, 0.4556, 0.4576], ["C", "2i", 0.0949, 0.6489, 0.585], ["C", "2i", 0.4641, 0.069, 0.5271], ["C", "2i", 0.4801, 0.1835, 0.7005], ["C", "2i", 0.4679, 0.9664, 0.3454], ["Cl", "2i", 0.0213, 0.8529, 0.2104], ["Cl", "2i", 0.2208, 0.8055, 0.9596], ["Cl", "2i", 0.2699, 0.2807, 0.0335], ["Cl", "2i", 0.4922, 0.4514, 0.2101]], "relaxed_in": "r²SCAN+rVV10", "starting_structure": "a measured one from the Crystallography Open Database"}, "ground_state": {"method": "r²SCAN+rVV10", "program": "dft", "energy_above_hull_meV_per_atom": 46, "band_gap_eV": 1.6, "magnetic_order": "none"}, "notes_on_the_results": {"notes": ["The gap with spin–orbit coupling is HSE06's, less the 0.03 eV that the coupling takes from the gap in r²SCAN on this structure.", "The remaining notes are on the crystal's structure and ground state.", "Its volume ends 5% smaller than in the measured structure from which it began. The calculation leaves out thermal and zero-point expansion."]}, "run_times": {"this_property": ["HSE06 single point with band energies (62 atoms, 18 k-points, bands at 10 k-points): 47 s on 32 vCPUs (Intel Xeon).", "r²SCAN single point, 2 runs (62 atoms): 5 s (18 k-points) and 13 s (72 k-points) on 16 vCPUs (AMD EPYC).", "r²SCAN single point with band energies, 3 runs (62 atoms, 18 k-points): from 15 s (bands at 15 k-points) to 48 s (bands at 61 k-points) on 16 vCPUs, summing to 84 s.", "r²SCAN+SOC single point with band energies (62 atoms, 18 k-points, with a search for the band edges over many further k-points): 40 s on 16 vCPUs (Intel Xeon).", "Together these used 63 vCPU-minutes.", "Of these, the runs added for a study of the band edges with spin–orbit coupling (methods run: r²SCAN, r²SCAN+SOC) used 38 vCPU-minutes.", "A calculation may also rest on runs that weren't added for it."]}}